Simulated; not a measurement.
{"formula": "Tl2O", "space_group": "R-3m", "property": "Seebeck coefficient against doping and temperature", "of": {"carriers": "electrons"}, "method": {"name": "Boltzmann equation at a constant relaxation time, on HSE06's bands with spin–orbit coupling, as our own script fitted them to its levels and r²SCAN's", "program": "The DFT code and BoltzTraP2 26.3.1", "known_error": "In our tests on 16 doped crystals with gaps under 1 eV in r²SCAN, it missed 66 measured coefficients by 20 μV/K in the median, and nine in ten by under 70."}, "notes": ["BoltzTraP2 interpolated the bands from 707 k-points that symmetry leaves distinct, and misses further points near the edges by about 3 meV.", "Each mass is that of one parabolic band with as many electrons and the same conductivity or Seebeck coefficient. Those are of the electrons alone, and count the undoped crystal's own among them.", "The values without an axis are for grains of all orientations side by side.", "While one sign of carrier conducts, the coefficient depends on how the relaxation time changes with energy, and not on its length. The second set of values has scattering in proportion to the density of states, which in doped crystals missed measurements by more, nearly always falling short, and sometimes had the wrong sign.", "The highest power factor is sought among the dopings of 10¹⁷ to 10²¹ per cm³ that give the coefficient the carriers' own sign, and leave the Fermi level within 0.5 eV of the gap.", "Doping only moves the Fermi level in the static crystal's bands, which is crude at 10²¹ per cm³. Phonon drag and polarons are left out, and whether the crystal can be so doped or so heated isn't calculated.", "The remaining notes are on the crystal's structure and ground state.", "With spin–orbit coupling a gap in r²SCAN+rVV10 is usually too narrow, so it needn't be nearer the real one than the gap without."], "caution": "Some of these results are doubtful; see the notes after them.", "values": {"net_doping_per_cm3": [1e+18, 1e+19, 1e+20, 1e+21], "seebeck_coefficient_microvolt_per_K": {"300 K": [-450, -255, -91, -27], "600 K": [-541, -345, -164, -55], "900 K": [-400, -401, -218, -80]}, "seebeck_coefficient_with_scattering_by_density_of_states_microvolt_per_K": {"300 K": [-408, -214, -51, -24], "600 K": [-485, -288, -105, -42], "900 K": [-472, -339, -153, -58]}, "seebeck_coefficient_by_axis_microvolt_per_K": {"a": {"300 K": [-453, -258, -95, -27], "600 K": [-546, -350, -168, -54], "900 K": [-434, -406, -221, -79]}, "c": {"300 K": [-441, -245, -77, -32], "600 K": [-523, -327, -146, -61], "900 K": [-264, -381, -204, -86]}}, "conductivity_over_relaxation_time_1e18_per_ohm_m_s": {"300 K": [0.17, 1.7, 15, 96], "600 K": [0.15, 1.5, 14, 96], "900 K": [0.21, 1.3, 13, 96]}, "conductivity_over_relaxation_time_by_axis_1e18_per_ohm_m_s": {"a": {"300 K": [0.2, 2.0, 18, 120], "600 K": [0.18, 1.8, 17, 120], "900 K": [0.25, 1.6, 16, 120]}, "c": {"300 K": [0.11, 1.1, 8.9, 44], "600 K": [0.089, 0.87, 7.5, 45], "900 K": [0.13, 0.72, 6.5, 45]}}, "undoped_seebeck_coefficient_microvolt_per_K": {"600 K": -202, "900 K": -163}, "undoped_seebeck_coefficient_with_scattering_by_density_of_states_microvolt_per_K": {"600 K": -629, "900 K": -440}, "undoped_seebeck_coefficient_by_axis_microvolt_per_K": {"a": {"600 K": -258, "900 K": -231}, "c": {"600 K": -14, "900 K": 64}}, "undoped_conductivity_over_relaxation_time_1e18_per_ohm_m_s": {"600 K": 0.005, "900 K": 0.15}, "undoped_conductivity_over_relaxation_time_by_axis_1e18_per_ohm_m_s": {"a": {"600 K": 0.0058, "900 K": 0.17}, "c": {"600 K": 0.0034, "900 K": 0.1}}, "undoped_carriers_of_each_sign_per_cm3": {"600 K": 2.1e+16, "900 K": 7.4e+17}, "fermi_level_above_the_conduction_band_bottom_eV": {"300 K": [-0.08, -0.01, 0.09, 0.37], "600 K": [-0.2, -0.08, 0.07, 0.36], "900 K": [-0.33, -0.18, 0.02, 0.35]}, "conductivity_mass_in_electron_masses": {"300 K": [0.17, 0.17, 0.18, 0.29], "600 K": [0.19, 0.19, 0.2, 0.29], "900 K": [0.21, 0.21, 0.22, 0.29]}, "seebeck_mass_in_electron_masses": {"300 K": [0.72, 0.71, 0.7, 0.91], "600 K": [0.73, 0.73, 0.75, 0.93], "900 K": [0.78, 0.78, 0.8, 0.93]}, "highest_power_factor_over_relaxation_time_1e10_W_per_m_K2_s": {"300 K": 14, "600 K": 39, "900 K": 70}, "doping_at_that_power_factor_per_cm3": {"300 K": 4e+19, "600 K": 2e+20, "900 K": 4e+20}, "seebeck_coefficient_at_that_power_factor_microvolt_per_K": {"300 K": -145, "600 K": -127, "900 K": -131}, "gap_of_these_bands_eV": 0.89}, "structure": {"cell": {"a": 3.502, "c": 38.315}, "sites": [["Tl", "6c", 0, 0, 0.1225], ["Tl", "6c", 0, 0, 0.2897], ["O", "6c", 0, 0, 0.4165]], "relaxed_in": "r²SCAN+rVV10", "starting_structure": "a measured one from the Crystallography Open Database"}, "ground_state": {"method": "r²SCAN+rVV10", "program": "dft", "energy_above_hull_meV_per_atom": 0, "magnetic_order": "none"}, "notes_on_the_results": {"notes": ["The bands are r²SCAN's, corrected by a fit to HSE06's own levels at 50 k-points. Near the edges the fit misses a point that is left out of it by about 3 meV, on average.", "The bands have a gap of 0.89 eV, against a gap of 0.72 eV in r²SCAN with spin–orbit coupling.", "Within 0.3 eV of their bottom, the conduction bands have minima at the zone-boundary point k = (0.5, 0, 0.5) (3 valleys), at Γ (one valley, 0.15 eV higher) and at the zone-boundary point k = (0.5, 0, 0.5) (3 valleys, 0.25 eV higher). Here k is in the reciprocal axes of the conventional cell. Valleys with a barrier of under 15 meV between them count as one.", "The undoped crystal's own electrons and holes change the coefficient by 10 μV/K or more up to 10¹⁸ per cm³ at 900 K, and the second set's often at heavier doping and lower temperature too. Those values hang on the gap, and on giving electrons and holes the same relaxation time.", "The undoped values hang on the gap, and the coefficient above all on the assumption that electrons and holes have the same relaxation time. At 600 K they hold only for a perfect crystal, since a real one's defects can outnumber so few carriers. At 300 K the gap is too wide for the sums to give them.", "The remaining notes are on the crystal's structure and ground state.", "At its size, the gap in r²SCAN+rVV10 is typically 20 to 40% too narrow, by our tests, and can be under half the real one."]}, "run_times": {"this_property": ["r²SCAN single point, 2 runs (6 atoms): 4 s (100 k-points) and 6 s (289 k-points) on 4 vCPUs (AMD EPYC).", "r²SCAN single point with band energies, 4 runs (6 atoms, 196 k-points): from 7 s (bands at 54 k-points) to 10 s (bands at 112 k-points) on 4 vCPUs (AMD EPYC), summing to 33 s.", "r²SCAN+SOC single point with band energies, 7 runs (6 atoms, 128 k-points): from 9 s (bands at 33 k-points) to 14 s (bands at 127 k-points) on 16 vCPUs (AMD EPYC), summing to 83 s.", "r²SCAN+SOC single point with band energies, 3 runs (6 atoms, 128 k-points): from 11 s (bands at 8 k-points) to 16 s (bands at 24 k-points) on 4 vCPUs (AMD EPYC), summing to 38 s.", "Gaussian-process model of a hybrid's correction to the bands, 3 runs: 2 s each on 4 vCPUs (AMD EPYC), summing to 6 s.", "HSE06+SOC single point with band energies, 2 runs (6 atoms, 49 k-points, light settings): 55 s (bands at 19 k-points) and 58 s (bands at 23 k-points) on 16 vCPUs (AMD EPYC).", "BoltzTraP2, band interpolation and Boltzmann transport (6 atoms, 5 bands, 707 irreducible k-points): 25 s on 4 vCPUs (AMD EPYC).", "BoltzTraP2, band interpolation and search for valleys (6 atoms, 5 bands, 707 irreducible k-points): 27 s on 4 vCPUs (AMD EPYC).", "Together these used 62 vCPU-minutes."]}}